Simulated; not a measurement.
{"formula": "Rb2LiVO4", "space_group": "Cmc2_1", "property": "elastic stiffness", "method": {"name": "r²SCAN, from the stresses under strains of about 1% with the atoms relaxed, at 0 K", "program": "dft", "known_error": "In our tests of r²SCAN on semiconductors and insulators without moments, the bulk modulus was typically 6% from the measured one (167 crystals), and the shear modulus 4%, mostly too high (57)."}, "notes": ["The constants are the independent ones, in Voigt's notation, with x along a and y in the plane of a and b.", "The first three moduli are a polycrystal's, as Hill's means of Reuss's and Voigt's bounds, and they give the sound speeds and the Debye temperature. The hydrostatic bulk modulus is a single crystal's, in the limit of zero pressure. The minimum conductivity is Cahill's estimate of what vibrations alone would carry in the same solid fully disordered, at high temperature, and isn't the crystal's.", "An elastically stable crystal can still have unstable vibrations.", "The remaining notes are on the crystal's structure and ground state.", "In a chromate or an alkali metal's vanadate, the gap in r²SCAN can be too wide, as four were by 15 to 23% in our tests."], "caution": "Some of these results are doubtful; see the notes after them.", "values": {"bulk_modulus_GPa": 38.0, "shear_modulus_GPa": 9.5, "young_modulus_GPa": 26.4, "poisson_ratio": 0.38, "elastically_stable": true, "elastic_constants_GPa": {"C11": 84.7, "C12": 20.6, "C13": 17.9, "C22": 53.6, "C23": 27.6, "C33": 75.1, "C44": 9.6, "C55": 1.9, "C66": 6.4}, "density_g_per_cm3": 3.61, "hydrostatic_bulk_modulus_GPa": 37.5, "bulk_modulus_bounds_GPa": [37.5, 38.4], "shear_modulus_bounds_GPa": [5.7, 13.4], "universal_anisotropy_index": 6.9, "bulk_over_shear_modulus": 3.98, "young_moduli_along_x_y_z_GPa": [75.9, 41.0, 60.2], "linear_compressibilities_along_x_y_z_per_TPa": [7.35, 12.2, 7.09], "longitudinal_sound_speed_km_per_s": 3.75, "transverse_sound_speed_km_per_s": 1.63, "mean_sound_speed_km_per_s": 1.84, "debye_temperature_K": 213, "minimum_lattice_thermal_conductivity_W_per_m_K": 0.59}, "structure": {"cell": {"a": 5.859, "b": 11.684, "c": 7.878}, "sites": [["Rb", "4a", 0, 0.062, 0], ["Rb", "4a", 0, 0.3952, 0.1402], ["Li", "4a", 0, 0.2012, 0.4188], ["V", "4a", 0, 0.3091, 0.7008], ["O", "4a", 0, 0.1638, 0.6674], ["O", "4a", 0, 0.3656, 0.5002], ["O", "8b", 0.2385, 0.3535, 0.8074]], "relaxed_in": "r²SCAN", "starting_structure": "a measured one from the Crystallography Open Database"}, "ground_state": {"method": "r²SCAN", "program": "dft", "energy_above_hull_meV_per_atom": 0, "magnetic_order": "none"}, "notes_on_the_results": {"notes": ["The crystal is so anisotropic that its polycrystal's shear modulus, and what follows from that, is only a rough guide."]}, "run_times": {"this_property": ["r²SCAN relaxation in a fixed cell for the elastic constants, 7 runs (16 atoms, 72 k-points): from 14 s (3 steps) to 27 s (5 steps) on 16 vCPUs (AMD EPYC), summing to 2.6 min."]}}